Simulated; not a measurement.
{"formula": "Li2FeWO6", "space_group": "P1", "property": "effective masses", "method": {"name": "r²SCAN+U without spin–orbit coupling or phonons, as the bare bands' conductivity masses, averaged over each edge's carriers at 300 K", "program": "The DFT code and BoltzTraP2 26.3.1", "known_error": "We have no test on magnets, whose masses depend strongly on the functional and the U."}, "notes": ["A carrier's mass is the harmonic mean over directions.", "The distance to the next band is the least at one k-point, among the states within 0.1 eV of the edge.", "The moments are held in their order, which a real crystal may have lost at 300 K. Another order, even of nearly the same energy, can halve or double a heavy mass.", "Values are capped at 50 mₑ. A heavier mass is only rough, and the interpolation's noise can make it far too light.", "These masses can depend strongly on the U, and with the same U two codes differed by a quarter in one of our tests. Real carriers in such a crystal may hop as small polarons, which are left out.", "The remaining notes are on the crystal's structure and ground state.", "In our tests on oxides, the gap in r²SCAN with a U missed measured ones by 0.5 eV on average, and was about as often too wide as too narrow.", "r²SCAN+U can choose the wrong magnetic order, or give one to a crystal that really has none."], "caution": "Some of these results are doubtful; see the notes after them.", "values": {"electron_mass_mₑ": 1.7, "electron_masses_by_direction_mₑ": {"at 20° from c": 0.83, "at 20° from a": 1.8, "normal to the ac plane": "over 50"}, "electron_density_of_states_mass_mₑ": 3.1, "effective_density_of_conduction_states_at_300_K_per_cm3": 1.4e+20, "distance_to_the_next_conduction_band_of_its_spin_eV": 1.5, "hole_mass_mₑ": 2.7, "hole_masses_by_direction_mₑ": {"at 13° from the normal to the ac plane": 1.3, "at 9° from a": 4.2, "at 9° from c": 7.0}, "hole_density_of_states_mass_mₑ": 3.2, "effective_density_of_valence_states_at_300_K_per_cm3": 1.5e+20, "distance_to_the_next_valence_band_of_its_spin_eV": 0.34}, "structure": {"cell": {"a": 4.948, "b": 5.016, "c": 5.285, "alpha": 62.12, "beta": 89.85, "gamma": 61.53}, "sites": [["Li", "1a", 0, 0, 0], ["Li", "1a", 0.4943, 0.0096, 0.4815], ["Fe", "1a", 0.7721, 0.4489, 0.3403], ["W", "1a", 0.2763, 0.4371, 0.843], ["O", "1a", 0.0436, 0.5361, 0.1372], ["O", "1a", 0.184, 0.8934, 0.6632], ["O", "1a", 0.4068, 0.9491, 0.1314], ["O", "1a", 0.5463, 0.2942, 0.6281], ["O", "1a", 0.6672, 0.2825, 0.1448], ["O", "1a", 0.9143, 0.534, 0.6311]], "relaxed_in": "r²SCAN+U (U = 2.5 eV on Fe and 3 eV on W)", "starting_structure": "a calculated one from the Alexandria database"}, "ground_state": {"method": "r²SCAN+U", "program": "dft", "energy_above_hull_meV_per_atom": 110, "magnetic_order": "antiferromagnetic"}, "notes_on_the_results": {"notes": ["Electrons: 0.83 mₑ at 20° from c, 1.75 at 20° from a and 170 normal to the ac plane, with a harmonic mean of 1.68. Their density-of-states mass, with all bands and valleys, is 3.14 mₑ. At the edge's own wavevector, the next band of its spin lies 1.61 eV higher. Among the states within 0.1 eV of the edge, that vertical distance falls to about 1.50 eV.", "The gap of these bands, 0.43 eV, is well under HSE06's, 1.32, but HSE06 can overstate the gaps of such compounds, so either may be the nearer.", "The real crystal may be a metal, without these band edges.", "The magnetic cell is twice as large as the crystal's primitive cell. That folds the bands, so the next band can be the same one, brought from another wavevector.", "The remaining notes are on the crystal's structure and ground state.", "The crystal's relaxation began in space group R3 with 10 atoms in the primitive cell, and didn't keep that symmetry.", "Against the structure on which the magnetic orders were first compared, the lowest one's relaxation strains the crystal by up to 2.8% and shifts atoms by up to 0.11 Å."]}, "run_times": {"this_property": ["r²SCAN+U single point with band energies, 5 runs (20 atoms, 512 k-points, spin-polarised): from 96 s (bands at 141 k-points) to 3.6 min (bands at 320 k-points) on 16 vCPUs (Intel Xeon), summing to 13 min.", "BoltzTraP2, band interpolation and Boltzmann transport (20 atoms, 6 bands, 659 irreducible k-points): 12 s on 4 vCPUs (Intel Xeon).", "Together these used 3.6 vCPU-hours."]}}